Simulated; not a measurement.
{"formula": "PbMoO4", "space_group": "I4_1/a", "property": "a calculation that gave no result", "of": "the paramagnet's gap, local moments and mass enhancement, from its d electrons' repulsion", "method": {"name": "DFT+DMFT, starting from the crystal as relaxed in r²SCAN", "program": "Quantum ESPRESSO 7.5", "settings": {"double_counting": "following", "bands": "pbesol", "kelvin": 600, "anion_u": true}, "in_general": "Dynamical mean-field theory solves open d shells' density–density repulsion by quantum Monte Carlo, without magnetic order, spin–orbit coupling or correlations between atoms. It starts from DFT, with a fixed U lowering anions' p levels. U is from linear response (±0.5 eV), and J 70% of the atom's. Gaps are mostly within 1 eV of measurement (Fe₂O₃'s is nearly doubled), γ within about threefold. Some Mott insulators stay metallic. This calculation starts from PBEsol's bands. In our tests its gaps on r²SCAN's and PBEsol's bands differed by up to about 0.8 eV, either way. On r²SCAN's its γ was lower in 9 of 10 metals, typically by 15%, and so further below measurement in 8. On r²SCAN's bands over a third of the high-spin oxides of Mn, Fe and Co didn't settle, and so got no values. On PBEsol's, the fluoride MnF₂'s gap is 2 to 4 eV too narrow. Quantum ESPRESSO gives the bands and U. TRIQS gives the orbitals and lattice sums, and w2dynamics the Monte Carlo, which TRIQS repeats. Our own scripts run the loop, fit the self-energy, and derive gaps, masses and γ."}, "notes": ["Its times may leave out other runs that it had begun."], "structure": {"origin_choice": 2, "cell": {"a": 5.455, "c": 12.067}, "sites": [["Pb", "4a", 0, 0.25, 0.125], ["Mo", "4b", 0, 0.25, 0.625], ["O", "16f", 0.1385, 0.0165, 0.7063]], "relaxed_in": "r²SCAN", "starting_structure": "a measured one from the Crystallography Open Database"}, "notes_on_the_results": {"notes": ["In PBEsol without spin, the d shell of Mo has under 0.25 states in the nearest 1.5 eV of the filled bands or of the empty ones. That is this method's cut-off, so it finds no open shell to correlate."]}, "run_times": {"this_calculation": ["Quantum ESPRESSO, PBEsol ground state with its orbital projections (12 atoms): 21 s on 16 vCPUs (AMD EPYC)."]}}